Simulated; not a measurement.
{"formula": "Na2ZrSb2Se6", "space_group": "C2/m", "property": "spin–orbit splittings at the band edges", "method": {"name": "r²SCAN with spin–orbit coupling", "program": "dft", "known_error": "In our tests on 11 semiconductors with no atom heavier than tellurium, r²SCAN's split-off energies were typically 5% under the measured ones (in Carrier and Wei, arXiv:cond-mat/0403409), while its gaps are usually too narrow, and its spin splittings have had only one test against measurement (Sakano et al., arXiv:1205.3005)."}, "notes": ["The bands, and so the gap, were made self-consistent with spin–orbit coupling, with no atom moved.", "The crystal has an inversion, which with time reversal keeps every level twofold, so no band's spins are split.", "Coordinates of k are in the reciprocal axes of the conventional cell.", "The remaining notes are on the crystal's structure and ground state.", "The gap in r²SCAN+rVV10 is typically 20 to 30% too narrow, by our tests."], "values": {"r²SCAN_gap_without_the_coupling_eV": 1.25, "r²SCAN_gap_with_the_coupling_eV": 1.21, "valence_top_at": "zone-boundary point k = (0.5, 0.5, 0)", "conduction_bottom_at": "zone-boundary point k = (0, 1, 0.5)", "valence_spin_splitting_meV": 0, "valence_spin_splitting_coefficient_α_eV_Å": 0, "conduction_spin_splitting_meV": 0, "conduction_spin_splitting_coefficient_α_eV_Å": 0}, "structure": {"cell": {"a": 7.031, "b": 12.043, "c": 7.277, "beta": 109.63}, "sites": [["Na", "4g", 0, 0.1719, 0], ["Zr", "2c", 0, 0, 0.5], ["Sb", "4h", 0, 0.3307, 0.5], ["Se", "4i", 0.2352, 0, 0.2736], ["Se", "8j", 0.2394, 0.1595, 0.728]], "relaxed_in": "r²SCAN+rVV10", "starting_structure": "a calculated one from the Alexandria database"}, "ground_state": {"method": "r²SCAN+rVV10", "program": "dft", "energy_above_hull_meV_per_atom": 10, "magnetic_order": "none"}, "notes_on_the_results": {"notes": ["Without the coupling, neither edge is a threefold level that lies clear of the other bands, so no split-off energy is given."]}, "run_times": {"this_property": ["r²SCAN single point, 2 runs (11 atoms): 12 s (32 k-points) and 28 s (135 k-points) on 4 vCPUs (Intel Xeon).", "r²SCAN single point with band energies (11 atoms, 32 k-points, bands at 85 k-points): 12 s on 16 vCPUs (Intel Xeon).", "r²SCAN single point with band energies, 2 runs (11 atoms, 32 k-points): 19 s (bands at 26 k-points) and 30 s (bands at 56 k-points) on 4 vCPUs (Intel Xeon).", "r²SCAN+SOC single point with band energies (11 atoms, 32 k-points, with a search for the band edges over many further k-points): 23 s on 16 vCPUs (Intel Xeon).", "Together these used 15 vCPU-minutes."]}}